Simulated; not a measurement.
{"formula": "Rb2BiHBr6", "space_group": "Cm", "property": "effective masses", "method": {"name": "r²SCAN+rVV10 without spin–orbit coupling or phonons, as the bare bands' conductivity masses, averaged over each edge's carriers at 300 K", "program": "The DFT code and BoltzTraP2 26.3.1", "known_error": "Without spin–orbit coupling, masses in compounds of Tl, Pb, Bi, Po or At can be far off, and in our tests on two lead chalcogenides were about four times the measured ones or more."}, "notes": ["A carrier's mass is the harmonic mean over directions.", "The distance to the next band is the least at one k-point, among the states within 0.1 eV of the edge.", "Spin–orbit coupling on its heavy atoms can change the masses markedly.", "Coordinates of k are in the reciprocal axes of the conventional cell.", "The remaining notes are on the crystal's structure and ground state.", "Without spin–orbit coupling, the gap in r²SCAN+rVV10 of a compound of Pb, Bi or Po can be far wider than the real one, as it is in PbTe and Bi₂Te₃.", "With spin–orbit coupling a gap in r²SCAN+rVV10 is usually too narrow, so it needn't be nearer the real one than the gap without."], "structure": {"cell": {"a": 10.452, "b": 11.938, "c": 7.254, "beta": 133.65}, "sites": [["Rb", "4b", 0, 0.2487, 0], ["Bi", "2a", 0.0203, 0, 0.5215], ["H", "2a", 0.7201, 0, 0.8007], ["Br", "2a", 0.1846, 0, 0.3542], ["Br", "2a", 0.3259, 0, 0.0178], ["Br", "2a", 0.66, 0, 0.9527], ["Br", "2a", 0.7805, 0, 0.6196], ["Br", "4b", 0.0004, 0.2391, 0.502]], "relaxed_in": "r²SCAN+rVV10", "starting_structure": "a calculated one from the Alexandria database"}, "values": {"electron_mass_mₑ": 0.94, "electron_masses_by_direction_mₑ": {"at 6° from c": 0.38, "along b": 3.4, "at 6° from the normal to the bc plane": 4.3}, "electron_density_of_states_mass_mₑ": 2.4, "effective_density_of_conduction_states_at_300_K_per_cm3": 9.1e+19, "conduction_bottom_at": "zone-boundary point k = (0.5, 0.5, 0)", "distance_to_the_next_conduction_band_eV": 0.37, "hole_mass_mₑ": 1.7, "hole_masses_by_direction_mₑ": {"at 16° from the normal to the ab plane": 1.1, "at 16° from a": 1.4, "along b": 8.4}, "hole_density_of_states_mass_mₑ": 2.7, "effective_density_of_valence_states_at_300_K_per_cm3": 1.1e+20, "valence_top_at": "near k = (1, 0.33, −0.5)", "distance_to_the_next_valence_band_eV": 0.48}, "ground_state": {"method": "r²SCAN+rVV10", "program": "dft", "energy_above_hull_meV_per_atom": 23, "magnetic_order": "none"}, "run_times": {"this_property": ["r²SCAN+rVV10 single point with band energies, 5 runs (10 atoms, 36 k-points): from 15 s (bands at 56 k-points) to 40 s (bands at 320 k-points) on 16 vCPUs (Intel Xeon), summing to 2.1 min.", "r²SCAN+rVV10 single point with band energies (10 atoms, 36 k-points, bands at 1 k-point): 15 s on 4 vCPUs (Intel Xeon).", "BoltzTraP2, band interpolation and Boltzmann transport (10 atoms, 3 bands, 558 irreducible k-points): 4 s on 4 vCPUs (AMD EPYC).", "Together these used 35 vCPU-minutes."]}}